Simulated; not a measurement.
{"reaction": "[TaO(H₃SiO₄)(OH)₃(H₂O)]⁻ + H₄SiO₄ ⇌ [Ta(H₃SiO₄)₂(OH)₄]⁻ + H₂O", "what": "Exchange of hydroxide, oxide or water for H₄SiO₄, to give Ta(V) with 2 × silicate, at a net charge of −1", "ligand": {"name": "silicate", "as_a_neutral_molecule": "H₄SiO₄", "SMILES_without_its_movable_protons,_and_with_its_donors_numbered": "[O-:1][Si]([O-:2])([O-:3])[O-:4]"}, "about": "An equilibrium in water at 25 °C and infinite dilution, of the sort that decides what wet etches, cleans and polishes dissolve and keep in solution. A complex here has one central atom, and is given in its lowest form found, with whatever number of bound waters that has. Ions and ligands are crossed to fill series, so many of these species would really precipitate, polymerise or react further, or form too slowly to be seen, and none of that is considered.", "series": ["Exchange of hydroxide, oxide or water for H₄SiO₄, to give M(V) with 2 × silicate, at a net charge of −1", "Exchange of hydroxide, oxide or water for L, with a charge of 0, to give Ta(V) with 2 × L, at a net charge of −1", "Exchange of hydroxide, oxide or water for H₄SiO₄, to give Ta(V) with n × silicate, at a net charge of −1", "Exchange of hydroxide, oxide or water for H₄SiO₄, to give Ta(V) with 2 × silicate, at a net charge of q"], "method": {"solvent": "There are two models of the water, both inside a continuum. The fuller one gives each solute 12 explicit outer waters, beyond any that are bound to its centre. The other has no outer waters. The continuum has no hydrogen bonds, and hydrates small or highly charged ions too weakly, so without outer waters a reaction that neutralises charge is often too favourable by many powers of ten.", "structures": "The learned potential OrbMol-v2, with a cheap continuum and corrections from DFT, searched the number of bound waters, the donors, the protons' places, the shape and the conformation. The lowest forms were then relaxed in B3LYP-D4 by PySCF, in C-PCM water with SMD's radii, with def2-SVP on H to F, def2-TZVP on heavier atoms (less the main groups' f functions), and diffuse functions on N, chalcogens and halogens. They were ranked by their free energy in ωB97M-V, the main method, less 8 kJ/mol for each bound water, which is our estimate of its gain from outer waters. The lowest was given outer waters, as were any close second and any likely form with one or two more bound waters, which may last only among outer ones. The lowest of those was then taken, by that method and the potential's vibrations, or by DFT's own where those were in doubt. It's used in every method. The model with no outer waters uses the form from which that cluster was begun, which needn't be its own lowest. Except under its clusters, a species is described below as it is with no outer waters.", "outer_waters": "The learned potential searched about 250 arrangements of the outer waters on that form, and B3LYP-D4 relaxed the whole of the likeliest cluster in which the solute keeps its protons and ligands. Its vibrations are from one-sided differences of DFT's forces, less the potential's estimate of their anharmonic error. A solute X has the chemical potential of X(H₂O)₁₂, less that of (H₂O)₁₂ at a twelfth of the liquid's concentration. One minimum so stands for the liquid's many arrangements. Bound waters may come off as it relaxes, which leaves more than 12 outer ones, and those further ones are subtracted at water's own chemical potential. The solute's conformation isn't searched again among the waters, so it may keep an inner hydrogen bond that they would really open. A free ligand, or an ion with only water's ligands, usually has the mean of two or three independent searches. Any CCSD(T) value with outer waters is ωB97M-V's, plus what CCSD(T) changes in the reaction without them, in which each proton is for this counted as H₃O⁺ less H₂O. There is none if a species has another form among the waters.", "free_energies": "All methods share the terms for nuclear motion: a rigid rotor with B3LYP-D4's unscaled harmonic vibrations, from differences of its forces, with Grimme's free-rotor entropy for modes under about 100 cm⁻¹. Small imaginary wavenumbers, which waters' nearly free turns often give, count as real. The terms include the spin's multiplicity and the symmetry number, which for a complex and its clusters is that of its donors on the nearest ideal polyhedron, halved if it's chiral and its ligand isn't. A linear complex has the whole molecule's, if that is larger. Other forms, conformers and orbital degeneracy aren't counted. Solutes are at 1 mol/L, and water is the pure liquid.", "stand_ins": "So it searched again, with a closed-shell element standing in for the centre, for the forms and outer waters of [TaO(H₃SiO₄)(OH)₃(H₂O)]⁻, and for the forms and outer waters of [Ta(H₃SiO₄)₂(OH)₄]⁻. DFT relaxed both results with the real element, and the second was taken if it was clearly lower or a new form.", "energies": "Final energies are single points by PySCF, in the def2-TZVPD basis with density fitting, in SMD's continuum of water at 25 °C, with SMD18's radii for Br and I and at least 2 Å for each metal. Elements past Kr have def2's scalar-relativistic core potentials, and there is no other relativity, no spin–orbit coupling and no counterpoise correction. The second continuum is C-PCM, with 1.2 times the van der Waals radii (1.32 Å for H, and at least 2.4 Å for metals) and no surface tensions. The values in a vacuum are on the same structures. There most ions with two or more negative charges don't bind their last electrons, which only the basis holds in.", "water": "With outer waters, a water molecule's chemical potential is the step from (H₂O)₁₂ to (H₂O)₁₃, by the means of about 16 searches of each. Without them, it's that of one molecule in the continuum, at 55.34 mol/L.", "properties": "Charges, spins and Wiberg's bond orders are of ωB97M-V's orbitals in SMD, in intrinsic atomic orbitals that are built on the free atoms' Hartree–Fock orbitals. The frontier levels are that calculation's too, where the lowest empty one is often a diffuse state, and the dipole is about the centre of mass.", "tests": "Of 464 species that were searched again with twice the starts, 13 came out over 14 kJ/mol lower with outer waters, which is 2.5 powers of ten in a constant, and 13 as much higher. The largest fall was 25 kJ/mol. Of 925 searches of outer waters on ions that had several, 1 ended over 25 kJ/mol above their middle one, or the lower of two. Such a stray is left out, but wouldn't be noticed in a complex with a ligand, which nearly always has only one. In 189 reactions with no outer waters, ωB97M-V/def2-QZVPPD was 2.9 kJ/mol from the main method on average (4.2% of their free energies' mean size). In 189 reactions with no outer waters, ωB97M-V by Psi4 was 0.9 kJ/mol from the main method on average (1.3% of their free energies' mean size).", "runs": "The runs below include those on rival forms, whose warnings needn't apply to the forms that are used."}, "results": [{"model": "with 12 outer waters", "equation": "[TaO(H₃SiO₄)(OH)₃(H₂O)]⁻ + H₄SiO₄ ⇌ [Ta(H₃SiO₄)₂(OH)₄]⁻ + H₂O", "known_error": "We found too few measured constants of this sort to check it. As a rough guide, this is the check of our binding constants. Against 553 binding constants that were measured, or follow from measured constants, ωB97M-V's values with 12 outer waters were 2.5 powers of ten off on average (50% of their mean size), with a mean error of +1.8.", "scatter": "Independent searches of one solute's outer waters scatter by about 6 kJ/mol, which here is a standard deviation of about 1.5 in the value.", "log₁₀ K of exchange": {"ωB97M-V": 4.6, "PBE0-D3(BJ)": 5.0, "r²SCAN-D4": 4.2}, "agreement": "The 3 methods agree in sign, and span 0.8, or 17% of ωB97M-V's value. They share the structures and the model of the water, whose errors aren't in that spread."}, {"model": "with no outer waters", "equation": "[TaO(H₃SiO₄)(OH)₃(H₂O)]⁻ + H₄SiO₄ ⇌ [Ta(H₃SiO₄)₂(OH)₄]⁻ + H₂O", "known_error": "We found too few measured constants of this sort to check it. As a rough guide, this is the check of our binding constants. Against 553 binding constants that were measured, or follow from measured constants, ωB97M-V's values with no outer waters were 9.3 powers of ten off on average (185% of their mean size), with a mean error of +9.3.", "log₁₀ K of exchange": {"ωB97M-V": 5.4, "PBE0-D3(BJ)": 5.5, "r²SCAN-D4": 5.5, "LC-ωPBE-D3(BJ)": 6.1}, "agreement": "The 4 methods agree in sign, and span 0.7, or 13% of ωB97M-V's value. They share the structures and the model of the water, whose errors aren't in that spread.", "in_another_continuum": {"ωB97M-V in C-PCM": 7.3}}], "free_energy's_parts_kJ_per_mol": {"ωB97M-V energy in a vacuum": -130.1, "ωB97M-V SMD solvation": 73.4, "B3LYP-D4 nuclear motion, with spin and symmetry": 25.8, "total with no outer waters": -30.9, "ωB97M-V change to the model with outer waters": 5.0, "total with 12 outer waters": -26.0}, "species": [{"species": "[TaO(H₃SiO₄)(OH)₃(H₂O)]⁻", "spin": "singlet", "coordination_number": 6, "shape": "distorted octahedral", "opposite_each_other": ["H₂O and O", "O of H₃SiO₄ and OH", "OH and OH"], "bonds_to_the_centre": [{"donor": "O of H₃SiO₄", "B3LYP-D4_lengths_Å": [2.032], "ωB97M-V_bond_orders": [0.63]}, {"donor": "O", "B3LYP-D4_lengths_Å": [1.78], "ωB97M-V_bond_orders": [1.64]}, {"donor": "OH", "B3LYP-D4_lengths_Å": [1.99, 1.998, 2.066], "ωB97M-V_bond_orders": [0.77, 0.75, 0.59]}, {"donor": "H₂O", "B3LYP-D4_lengths_Å": [2.511], "ωB97M-V_bond_orders": [0.17]}], "ωB97M-V_charges_e": {"Ta": 1.88, "H₃SiO₄": -0.62, "OH, on average": -0.49, "O": -0.85, "H₂O": 0.07}, "the_ligands'_movable_protons_are_on": {"O": 3}, "most_positive_proton": {"on": "O", "ωB97M-V_charge_e": 0.424, "B3LYP-D4_bond_length_Å": 0.969}, "ωB97M-V_levels_eV": {"highest filled": -10.283, "lowest empty": 0.646}, "ωB97M-V_dipole_D": 14.24, "ωB97M-V_SMD_solvation_energy_kJ_per_mol": -362.3, "B3LYP-D4_zero_point_energy_kJ_per_mol": 299.5, "symmetry_number": 1, "searched": {"relaxations by the learned potential": 1320, "constitutions ranked by DFT": 108, "forms that DFT began to relax": 30}, "other_forms": [{"form": "[Ta(H₃SiO₄)(OH)₅]⁻", "spin": "singlet", "shape": "octahedral", "donors": {"O of H₃SiO₄": 1, "OH": 5}, "the_ligands'_movable_protons_are_on": {"O": 3}, "free_energy_above_it_with_no_outer_waters_kJ_per_mol": {"ωB97M-V": -6.4, "PBE0-D3(BJ)": -3.6, "r²SCAN-D4": -6.6, "LC-ωPBE-D3(BJ)": -7.5}}, {"form": "[TaO(H₃SiO₄)(OH)₃]⁻", "spin": "singlet", "shape": "square pyramidal", "donors": {"O of H₃SiO₄": 1, "OH": 3, "O": 1}, "the_ligands'_movable_protons_are_on": {"O": 3}, "free_energy_above_it_with_no_outer_waters_kJ_per_mol": {"ωB97M-V": 4.2, "PBE0-D3(BJ)": -0.9, "r²SCAN-D4": 5.4, "LC-ωPBE-D3(BJ)": 0.5}}], "forms_compared_with_outer_waters": {"about": "Each is from its own search, and as DFT left it. Their free energies are by ωB97M-V and the learned potential's vibrations, and are unsure by about 10 kJ/mol. ", "forms": [{"form": "[TaO(H₃SiO₄)(OH)₃(H₂O)]⁻", "spin": "singlet", "shape": "octahedral", "donors": {"O of H₃SiO₄": 1, "OH": 3, "O": 1, "H₂O": 1}, "the_ligands'_movable_protons_are_on": {"O": 3}, "free_energy_kJ_per_mol": 0}, {"form": "[Ta(H₃SiO₄)(OH)₅]⁻", "spin": "singlet", "shape": "octahedral", "donors": {"O of H₃SiO₄": 1, "OH": 5}, "the_ligands'_movable_protons_are_on": {"O": 3}, "free_energy_kJ_per_mol": 1}]}, "its_clusters_with_outer_waters": [{"hydrogen_bonds_given_to_the_outer_waters": 5, "hydrogen_bonds_taken_from_them": 8, "ωB97M-V_charge_on_them_e": -0.17, "B3LYP-D4_bonds_to_the_centre_Å": {"O of H₃SiO₄": [2.014], "O": [1.779], "OH": [1.976, 2.027, 2.083], "H₂O": [2.484]}, "ωB97M-V_chemical_potential_less_that_with_no_outer_waters_kJ_per_mol": -10.9}]}, {"species": "H₄SiO₄", "spin": "singlet", "the_ligands'_movable_protons_are_on": {"O": 4}, "most_positive_proton": {"on": "O", "ωB97M-V_charge_e": 0.428, "B3LYP-D4_bond_length_Å": 0.969}, "ωB97M-V_most_negative_donor's_charge_e": -0.92, "ωB97M-V_levels_eV": {"highest filled": -11.719, "lowest empty": 0.585}, "ωB97M-V_dipole_D": 0.04, "ωB97M-V_SMD_solvation_energy_kJ_per_mol": -61.8, "B3LYP-D4_zero_point_energy_kJ_per_mol": 146.7, "symmetry_number": 2, "searched": {"relaxations by the learned potential": 176, "constitutions ranked by DFT": 1, "forms that DFT began to relax": 5}, "its_clusters_with_outer_waters": [{"hydrogen_bonds_given_to_the_outer_waters": 4, "hydrogen_bonds_taken_from_them": 5, "ωB97M-V_charge_on_them_e": 0.13, "ωB97M-V_chemical_potential_less_that_with_no_outer_waters_kJ_per_mol": 3.9}, {"hydrogen_bonds_given_to_the_outer_waters": 4, "hydrogen_bonds_taken_from_them": 5, "ωB97M-V_charge_on_them_e": 0.13, "ωB97M-V_chemical_potential_less_that_with_no_outer_waters_kJ_per_mol": 3.7}, {"hydrogen_bonds_given_to_the_outer_waters": 4, "hydrogen_bonds_taken_from_them": 5, "ωB97M-V_charge_on_them_e": 0.12, "ωB97M-V_chemical_potential_less_that_with_no_outer_waters_kJ_per_mol": 6.5}]}, {"species": "[Ta(H₃SiO₄)₂(OH)₄]⁻", "spin": "singlet", "coordination_number": 6, "shape": "octahedral", "opposite_each_other": ["O of H₃SiO₄ and OH", "O of H₃SiO₄ and OH", "OH and OH"], "bonds_to_the_centre": [{"donor": "O of H₃SiO₄", "B3LYP-D4_lengths_Å": [2.0, 2.003], "ωB97M-V_bond_orders": [0.7, 0.69]}, {"donor": "OH", "B3LYP-D4_lengths_Å": [1.959, 1.984, 2.022, 2.032], "ωB97M-V_bond_orders": [0.85, 0.78, 0.7, 0.68]}], "ωB97M-V_charges_e": {"Ta": 1.99, "H₃SiO₄, on average": -0.6, "OH, on average": -0.45}, "the_ligands'_movable_protons_are_on": {"O": 6}, "most_positive_proton": {"on": "O", "ωB97M-V_charge_e": 0.428, "B3LYP-D4_bond_length_Å": 0.969}, "ωB97M-V_levels_eV": {"highest filled": -10.62, "lowest empty": 0.576}, "ωB97M-V_dipole_D": 8.33, "ωB97M-V_SMD_solvation_energy_kJ_per_mol": -319.9, "B3LYP-D4_zero_point_energy_kJ_per_mol": 387.9, "symmetry_number": 2, "searched": {"relaxations by the learned potential": 616, "constitutions ranked by DFT": 57, "forms that DFT began to relax": 18}, "B3LYP-D4_harmonic_wavenumbers_cm⁻¹": "24 32 62 80 107 112 136 144 168 175 187 190 195 216 220 226 234 244 250 258 277 290 294 313 325 334 343 352 393 406 409 416 461 470 489 494 507 569 590 612 634 664 693 710 790 795 802 809 818 864 888 902 912 920 951 998 1082 1154 1170 3231 3308 3432 3806 3812 3813 3816 3820 3829 3836", "B3LYP-D4_atoms_Å": "Ta 0.000 0.000 0.000; O -1.315 0.927 1.192; Si -1.903 0.904 2.699; O -0.730 0.332 3.695; O -2.275 2.398 3.281; O -3.284 0.027 2.785; O -3.507 -2.091 1.053; Si -2.508 -2.310 -0.245; O -1.085 -1.672 0.156; O -3.060 -1.568 -1.597; O -2.487 -3.935 -0.475; O -1.147 0.284 -1.653; O 0.910 1.664 -0.489; O 1.386 -1.135 -0.852; O 1.026 -0.182 1.733; H 0.068 0.066 3.166; H -3.095 2.809 2.970; H -3.371 -0.750 2.184; H -4.390 -2.489 1.043; H -2.096 -4.278 -1.292; H -2.484 -0.783 -1.813; H -1.101 1.109 -2.156; H 0.836 2.151 -1.322; H 2.283 -0.791 -0.973; H 1.833 -0.717 1.733", "its_clusters_with_outer_waters": [{"hydrogen_bonds_given_to_the_outer_waters": 7, "hydrogen_bonds_taken_from_them": 6, "ωB97M-V_charge_on_them_e": 0.12, "B3LYP-D4_bonds_to_the_centre_Å": {"O of H₃SiO₄": [1.989, 2.046], "OH": [1.978, 1.979, 1.987, 2.027]}, "ωB97M-V_chemical_potential_less_that_with_no_outer_waters_kJ_per_mol": -10.3}], "the_first_cluster's_B3LYP-D4_atoms_Å": "Ta 0.000 0.000 0.000; O -1.381 0.699 1.339; Si -1.896 0.235 2.810; O -0.618 -0.393 3.626; O -2.478 1.472 3.705; O -3.131 -0.854 2.708; O -3.332 -2.865 0.788; Si -2.293 -2.502 -0.418; O -0.982 -1.726 0.116; O -3.095 -1.479 -1.431; O -1.823 -3.883 -1.177; O -1.221 0.330 -1.584; O 0.699 1.812 -0.378; O 1.365 -0.960 -1.063; O 1.148 -0.210 1.608; H 0.191 -0.405 3.050; H -3.320 1.897 3.394; H -3.107 -1.595 2.059; H -3.280 -3.742 1.271; H -0.912 -3.798 -1.578; H -2.493 -0.706 -1.665; H -1.155 1.171 -2.077; H 0.328 2.343 -1.118; H 2.320 -0.727 -1.054; H 2.029 -0.655 1.610; O -5.113 0.161 -0.576; H -4.466 -0.514 -0.899; H -5.763 0.264 -1.287; O -3.424 2.230 0.191; H -2.642 1.724 0.511; H -4.037 1.543 -0.162; O -2.820 4.244 -1.517; H -3.555 4.331 -2.143; H -3.087 3.510 -0.903; O -5.740 -0.032 2.152; H -4.866 -0.367 2.451; H -5.639 -0.002 1.175; O -0.673 2.929 -2.502; H -0.343 3.280 -3.342; H -1.445 3.494 -2.238; O 3.339 2.321 -0.109; H 2.357 2.194 -0.202; H 3.560 3.046 -0.712; O -3.192 -5.201 2.039; H -4.072 -5.537 2.266; H -2.876 -5.772 1.293; O 3.617 -1.435 1.570; H 3.924 -1.031 0.724; H 4.209 -1.078 2.250; O 0.668 -3.400 -2.091; H 0.740 -3.320 -3.054; H 0.940 -2.512 -1.736; O -4.743 2.538 2.626; H -4.314 2.609 1.741; H -5.253 1.699 2.543; O 4.020 -0.187 -0.826; H 4.722 -0.254 -1.490; H 3.891 0.780 -0.638; O -2.161 -6.411 -0.173; H -2.801 -6.888 -0.723; H -2.046 -5.534 -0.612"}], "run_times": ["a search by a learned potential (OrbMol-v2, with a cheap continuum), with single points by B3LYP-D4 in C-PCM water in PySCF (22 atoms): 298 s on 16 vCPUs (Intel Xeon).", "relaxation of the likeliest forms by B3LYP-D4 in C-PCM water, in PySCF, 6 runs (19 to 22 atoms): 249 to 655 s each on 8 vCPUs (AMD EPYC).", "a search by a learned potential (OrbMol-v2, with a cheap continuum), with single points and forces by B3LYP-D4 in C-PCM water in PySCF, 3 runs (22 to 28 atoms): 412 to 1,450 s each on 16 vCPUs (AMD EPYC).", "a search by a learned potential (OrbMol-v2, with a cheap continuum and a closed-shell stand-in for the centre), with single points by B3LYP-D4 in C-PCM water in PySCF (22 atoms): 167 s on 16 vCPUs (Intel Xeon).", "a search by a learned potential (OrbMol-v2, with a cheap continuum and a closed-shell stand-in for the centre), with single points and forces by B3LYP-D4 in C-PCM water in PySCF, 3 runs (22 to 28 atoms): 251 to 755 s each on 16 vCPUs (AMD EPYC).", "a search by a learned potential (OrbMol-v2, with a cheap continuum), with single points by B3LYP-D4 in C-PCM water in PySCF, 2 runs (3 to 9 atoms): 18 to 60 s each on 8 vCPUs (AMD EPYC).", "relaxation of the likeliest forms by B3LYP-D4 in C-PCM water, in PySCF, 2 runs (3 to 9 atoms): 17 to 154 s each on 4 vCPUs (AMD EPYC).", "vibrations by B3LYP-D4 in C-PCM water, in PySCF, 2 runs (3 to 9 atoms): 5 to 172 s each on 4 vCPUs (AMD EPYC).", "def2-TZVPD single points in PySCF, in four functionals in SMD water, and in ωB97M-V also in C-PCM and a vacuum, 15 runs (3 to 19 atoms): 11 to 793 s each on 4 vCPUs (AMD EPYC, Intel Xeon).", "vibrations by B3LYP-D4 in C-PCM water, in PySCF, 4 runs (16 to 25 atoms): 274 to 1,098 s each on 16 vCPUs (AMD EPYC).", "a search for forms with more bound waters by a learned potential (OrbMol-v2, with a cheap continuum), with single points by B3LYP-D4 in C-PCM water in PySCF, 2 runs (22 to 28 atoms): 82 to 105 s each on 8 vCPUs (AMD EPYC).", "a search of outer waters by a learned potential (OrbMol-v2, with a cheap continuum), 6 runs (45 to 61 atoms): 722 to 1,489 s each on 32 vCPUs (AMD EPYC).", "relaxation with outer waters by B3LYP-D4 in C-PCM water, in PySCF, 7 runs (45 to 55 atoms): 342 to 1,499 s each on 16 vCPUs (AMD EPYC, Intel Xeon).", "a search of outer waters by a learned potential (OrbMol-v2, with a cheap continuum), with a closed-shell stand-in for the centre, 3 runs (55 to 61 atoms): 1,360 to 1,706 s each on 32 vCPUs (AMD EPYC).", "def2-TZVPD single points in PySCF, in three functionals in SMD water, 3 runs (55 to 61 atoms): 919 to 1,201 s each on 32 vCPUs (AMD EPYC).", "vibrations with outer waters by B3LYP-D4 in C-PCM water, in PySCF, 10 runs (45 to 61 atoms): 1,294 to 3,946 s each on 32 vCPUs (AMD EPYC, Intel Xeon).", "def2-TZVPD single points in PySCF, in three functionals in SMD water, 3 runs (45 atoms): 561 to 586 s each on 16 vCPUs (AMD EPYC, Intel Xeon).", "relaxation of the likeliest forms by B3LYP-D4 in C-PCM water, in PySCF, 2 runs (25 atoms): 657 to 721 s each on 16 vCPUs (AMD EPYC).", "def2-TZVPD single points in PySCF, in four functionals in SMD water, and in ωB97M-V also in C-PCM and a vacuum, 2 runs (25 atoms): 706 to 707 s each on 8 vCPUs (AMD EPYC).", "relaxation with outer waters by B3LYP-D4 in C-PCM water, in PySCF, 2 runs (61 atoms): 776 to 1,163 s each on 32 vCPUs (AMD EPYC)."]}